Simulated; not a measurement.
{"formula": "BeSiAsP", "space_group": "I2_12_12_1", "property": "point defect", "of": {"defect": "As vacancy"}, "method": {"name": "HSE06 supercell at one k-point, with the atoms held where r²SCAN left them after a search in PBEsol, and corrected for its size", "program": "VASP 6.6.1, with our DFT code for the band gap and the permittivities, and pydefect 0.10.1 for the correction", "known_error": "Seven anion vacancies' levels were 0.5 eV from measured ones on average."}, "notes": ["Charges from +3 to −1 were calculated, in a supercell of 48 atoms whose images lie 9.8 Å apart. There, at one mean-value k-point, away from Γ, VASP relaxed twelve defect structures with PBEsol, and then, with r²SCAN, the best at each charge that the defect held. A relaxation stops, often at its first step in the second functional, once it is predicted to gain under 4 meV more in the first or 8 meV in the second, and that gain is counted. One that runs out of steps may have up to 50 meV left. The size correction (after Kumagai and Oba) uses a static permittivity of 10.1 to 10.5 by axis.", "The remaining notes are on the crystal's structure and ground state.", "The gap in r²SCAN is typically 20 to 30% too narrow, by our tests."], "caution": "Some of these results are doubtful; see the notes after them.", "structure": {"cell": {"a": 5.221, "b": 5.233, "c": 10.416}, "sites": [["Be", "4c", 0, 0.25, 0.119], ["Si", "4c", 0, 0.25, 0.6213], ["As", "4a", 0.7692, 0, 0.25], ["P", "4b", 0.25, 0.0107, 0]], "relaxed_in": "r²SCAN", "starting_structure": "a calculated one from the Open Quantum Materials Database"}, "values": {"host_band_gap_eV": 1.53, "stable_charges": [1, 0, -1], "transition_levels": [{"charges": "+1/0", "above_valence_band_eV": 0.84, "below_conduction_band_eV": 0.69}, {"charges": "0/-1", "above_valence_band_eV": 1.35, "below_conduction_band_eV": 0.18}]}, "ground_state": {"method": "r²SCAN", "program": "our DFT code", "energy_above_hull_meV_per_atom": 8, "magnetic_order": "none"}, "notes_on_the_results": {"notes": ["VASP then ran HSE06 on three of the defect's structures and on the perfect cell, with the atoms held. Those are the states that were stable in r²SCAN or might become so, and the hybrid hasn't tested any other charge. The valence-band top is the perfect cell's highest level, moved by r²SCAN's step from its k-point to the true top, and the gap of 1.5 eV is HSE06's by our DFT code.", "As the Fermi level rises through the gap, the defect's charge goes from +1 to 0, then −1. (+1/0) lies 0.84 eV above the valence-band top and 0.69 eV below the conduction-band bottom. (0/−1) lies 1.35 eV above the valence-band top and 0.18 eV below the conduction-band bottom.", "Counting from the valence-band top, the study from r²SCAN's energies, in the same gap, has (+1/0) at 0.84 eV; (0/−1) at 1.42 eV.", "At a charge of +1, its 2 nearest Be (at first 2.24 Å away) move about 0.25 Å outwards, and its 2 nearest Si (at first 2.34 Å away) move about 0.2 Å inwards. At a charge of 0, with one unpaired electron and 53% of the atoms' spin on two Si, its 2 nearest Be (at first 2.24 Å away) move about 0.15 Å outwards, and its 2 nearest Si (at first 2.34 Å away) move about 0.25 Å inwards. At a charge of −1, its 2 nearest Be (at first 2.24 Å away) move about 0.2 Å inwards, and its 2 nearest Si (at first 2.34 Å away) move about 0.35 Å inwards.", "Another form of this crystal is 5 meV per atom lower, so this one may be unstable to a distortion that this supercell can't hold."]}, "run_times": {"this_property": ["Our DFT code, r²SCAN single point (8 atoms, 72 k-points): 6 s on 4 vCPUs (AMD EPYC).", "Our DFT code, HSE06 single point with band energies, 2 runs (8 atoms, 5×5×5 k-mesh): 47 s (bands at 2 k-points) and 49 s (bands at 1 k-point) on 16 vCPUs (AMD EPYC).", "Our DFT code, r²SCAN single point with band energies (8 atoms, 128 k-points, bands at 4 k-points): 9 s on 4 vCPUs (AMD EPYC).", "Our DFT code, r²SCAN DFPT Γ-point phonons, permittivity and Born charges with their ground state (8 atoms, 144 k-points, 9×9×9 k-mesh for the density and further k-points of its own for the field's response): 36 s on 16 vCPUs (AMD EPYC).", "pydefect, finite-size charge corrections, 13 runs: 1 to 2 s each on 4 vCPUs (AMD EPYC), summing to 25 s.", "Its runs, timed or not, include those on the perfect crystal, and the semilocal search for the defect's structures."]}}